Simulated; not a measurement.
{"formula": "LaCuOTe", "space_group": "P4/nmm", "property": "Seebeck coefficient against doping and temperature", "of": {"carriers": "holes"}, "method": {"name": "Boltzmann equation at a constant relaxation time, on HSE06's bands with spin–orbit coupling, as our own script fitted them to its levels and r²SCAN's", "program": "The DFT code and BoltzTraP2 26.3.1", "known_error": "In our only tests with gaps over 1 eV in r²SCAN, on three oxides and TiCoSb, whose gaps reach 2.2 eV, it fell short of all 14 measured coefficients, typically by a third. Our checks add no k-points between the lines that a note describes, so a value can occasionally be off by several times what they show, above all where many bands cross near an edge, as in a supercell."}, "notes": ["Each mass is that of one parabolic band with as many holes and the same conductivity or Seebeck coefficient.", "The values without an axis are for grains of all orientations side by side.", "While one sign of carrier conducts, the coefficient depends on how the relaxation time changes with energy, and not on its length. The second set of values has scattering in proportion to the density of states, which in doped crystals missed measurements by more, nearly always falling short, and sometimes had the wrong sign.", "The highest power factor is sought among the dopings of 10¹⁷ to 10²¹ per cm³ that give the coefficient the carriers' own sign, and leave the Fermi level within 0.5 eV of the gap.", "Doping only moves the Fermi level in the static crystal's bands, which is crude at 10²¹ per cm³. Phonon drag and polarons are left out, and whether the crystal can be so doped or so heated isn't calculated.", "The remaining notes are on the crystal's structure and ground state.", "r²SCAN puts Cu's and Ag's filled d levels too high, so such a compound's gap is typically 0.6 to 1.1 eV too narrow, and can close.", "With spin–orbit coupling a gap in r²SCAN is usually too narrow, so it needn't be nearer the real one than the gap without."], "structure": {"origin_choice": 2, "cell": {"a": 4.178, "c": 9.376}, "sites": [["La", "2c", 0.25, 0.25, 0.3737], ["Cu", "2a", 0.75, 0.25, 0], ["O", "2b", 0.75, 0.25, 0.5], ["Te", "2c", 0.25, 0.25, 0.8266]], "relaxed_in": "r²SCAN", "starting_structure": "a calculated one from the Materials Project"}, "values": {"net_doping_per_cm3": [1e+18, 1e+19, 1e+20, 1e+21], "seebeck_coefficient_microvolt_per_K": {"300 K": [423, 234, 95, 34], "600 K": [538, 342, 169, 66], "900 K": [608, 412, 227, 95]}, "seebeck_coefficient_with_scattering_by_density_of_states_microvolt_per_K": {"300 K": [356, 168, 40, 9], "600 K": [456, 262, 95, 21], "900 K": [521, 325, 144, 38]}, "seebeck_coefficient_by_axis_microvolt_per_K": {"a": {"300 K": [425, 236, 96, 34], "600 K": [540, 344, 171, 67], "900 K": [610, 413, 228, 96]}, "c": {"300 K": [405, 214, 69, 25], "600 K": [508, 313, 143, 42], "900 K": [576, 379, 197, 58]}}, "conductivity_over_relaxation_time_1e18_per_ohm_m_s": {"300 K": [0.058, 0.56, 4.6, 29], "600 K": [0.047, 0.46, 4.1, 29], "900 K": [0.04, 0.4, 3.7, 28]}, "conductivity_over_relaxation_time_by_axis_1e18_per_ohm_m_s": {"a": {"300 K": [0.081, 0.78, 6.5, 42], "600 K": [0.066, 0.65, 5.9, 41], "900 K": [0.057, 0.56, 5.3, 40]}, "c": {"300 K": [0.013, 0.12, 0.75, 3.5], "600 K": [0.0083, 0.081, 0.63, 3.2], "900 K": [0.0061, 0.06, 0.52, 2.9]}}, "undoped_seebeck_coefficient_microvolt_per_K": {"900 K": -38}, "undoped_seebeck_coefficient_with_scattering_by_density_of_states_microvolt_per_K": {"900 K": 108}, "undoped_seebeck_coefficient_by_axis_microvolt_per_K": {"a": {"900 K": 153}, "c": {"900 K": -1035}}, "undoped_conductivity_over_relaxation_time_1e18_per_ohm_m_s": {"900 K": 2.1e-05}, "undoped_conductivity_over_relaxation_time_by_axis_1e18_per_ohm_m_s": {"a": {"900 K": 2.7e-05}, "c": {"900 K": 1e-05}}, "undoped_carriers_of_each_sign_per_cm3": {"900 K": 270000000000000.0}, "fermi_level_below_the_valence_band_top_eV": {"300 K": [-0.06, 0.01, 0.11, 0.36], "600 K": [-0.19, -0.07, 0.08, 0.35], "900 K": [-0.35, -0.17, 0.03, 0.34]}, "conductivity_mass_in_electron_masses": {"300 K": [0.49, 0.5, 0.61, 0.97], "600 K": [0.6, 0.61, 0.68, 0.99], "900 K": [0.71, 0.71, 0.76, 1.0]}, "seebeck_mass_in_electron_masses": {"300 K": [0.58, 0.6, 0.73, 1.1], "600 K": [0.7, 0.71, 0.79, 1.1], "900 K": [0.81, 0.82, 0.87, 1.1]}, "highest_power_factor_over_relaxation_time_1e10_W_per_m_K2_s": {"300 K": 4.2, "600 K": 13, "900 K": 25}, "doping_at_that_power_factor_per_cm3": {"300 K": 8e+19, "600 K": 3e+20, "900 K": 7e+20}, "seebeck_coefficient_at_that_power_factor_microvolt_per_K": {"300 K": 107, "600 K": 117, "900 K": 108}, "gap_of_these_bands_eV": 2.0}, "ground_state": {"method": "r²SCAN", "program": "dft", "energy_above_hull_meV_per_atom": 9, "magnetic_order": "none"}, "notes_on_the_results": {"notes": ["The bands are r²SCAN's, corrected by a fit to HSE06's own levels at 52 k-points. Near the edges the fit misses a point that is left out of it by about 15 meV, on average.", "The bands have a gap of 2.00 eV, against a gap of 1.32 eV in r²SCAN with spin–orbit coupling. HSE06 places f bands only roughly, so these results would be unreliable if the narrow f bands of La lay near a band edge, which this calculation doesn't tell.", "Within 0.3 eV of their top, the valence bands have maxima at Γ (one valley).", "The sums count the calculated bands' states within 1.2 eV of the band edges, with BoltzTraP2's limit on the Fermi function's argument (fd._FD_XMAX) set to 60. For the second set, our script finds the mean squared velocity at each energy in bins of 0.005 meV, on up to eight randomly shifted k-meshes.", "BoltzTraP2 interpolated the bands from 669 k-points that symmetry leaves distinct, and misses further points near the edges by about 1 meV. The crystal's lattice planes lie up to 9.4 Å apart, so each k-point near a band edge was put on a line of 16 across the zone, at right angles to those planes. As a check, the sums were repeated with lines of half as many, and with a Fourier series that is smoother from one line to the next, each time with other random shifts. That changes the given tables of Seebeck coefficients and conductivities by 1% or less, with a coefficient's size taken as at least 86 μV/K and at most 500.", "The undoped values hang on the gap, and the coefficient above all on the assumption that electrons and holes have the same relaxation time. At 900 K the two sets disagree even in its sign, so the bands alone don't settle it. At 900 K they hold only for a perfect crystal, since a real one's defects can outnumber so few carriers. At 300 and 600 K so few carriers cross the gap that they aren't given."]}, "run_times": {"this_property": ["r²SCAN+SOC single point with band energies, 8 runs (8 atoms, 64 k-points): from 11 s (bands at 40 k-points) to 58 s (bands at 127 k-points) on 16 vCPUs, summing to 4.0 min.", "r²SCAN+SOC single point with band energies, 2 runs (8 atoms, 64 k-points): 26 s (bands at 18 k-points) and 29 s (bands at 10 k-points) on 4 vCPUs (AMD EPYC).", "Gaussian-process model of a hybrid's correction to the bands, 4 runs: 1 s each on 4 vCPUs (Intel Xeon), summing to 4 s.", "HSE06+SOC single point with band energies, 3 runs (8 atoms, 32 k-points, light settings): from 84 s (bands at 12 k-points) to 2.0 min (bands at 18 k-points) on 16 vCPUs (AMD EPYC), summing to 4.9 min.", "BoltzTraP2, band interpolation and Boltzmann transport, 3 runs (8 atoms, 7 bands): from 15 s to 17 s (both of those: 669 irreducible k-points) on 4 vCPUs (AMD EPYC), summing to 48 s.", "BoltzTraP2, band interpolation and search for valleys (8 atoms, 7 bands, 168 irreducible k-points): 3 s on 4 vCPUs (AMD EPYC).", "Together these used 2.5 vCPU-hours."]}}